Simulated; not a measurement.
{"formula": "Rb2Pd3Se4", "space_group": "Fddd", "property": "point defect", "of": {"defect": "Pd vacancy", "site": ["Pd", "8a", 0.125, 0.125, 0.125]}, "method": {"name": "HSE06 supercell at one k-point, with the atoms held where r²SCAN+rVV10 left them after a search in PBEsol, and corrected for its size", "program": "VASP 6.6.1, with our DFT code for the band gap and the permittivities, and pydefect 0.10.1 for the correction"}, "notes": ["Charges from +2 to −2 were calculated, in a supercell of 54 atoms whose images lie 11.0 Å apart. There, at one mean-value k-point, away from Γ, VASP relaxed 27 defect structures with PBEsol, and then, with r²SCAN+rVV10, the best at each charge that the defect held. A relaxation stops, often at its first step in the second functional, once it is predicted to gain under 4 meV more in the first or 8 meV in the second, and that gain is counted. One that runs out of steps may have up to 50 meV left. The size correction (after Kumagai and Oba) uses a static permittivity of 8.7 to 10.7 by axis. Of two sites it is on the one that is lowest at a charge of −2, by 0.08 eV in PBEsol. Its other charges were started only there, and on another site its levels may differ.", "Each charge's spin was chosen at a k-point that splits degenerate levels, and in PBEsol unless another came close there, so a higher one may be the true one."], "caution": "Some of these results are doubtful; see the notes after them.", "values": {"host_band_gap_eV": 1.63, "stable_charges": [2, 1, 0, -1, -2], "transition_levels": [{"charges": "+2/+1", "above_valence_band_eV": 0.06, "below_conduction_band_eV": 1.57}, {"charges": "+1/0", "above_valence_band_eV": 0.49, "below_conduction_band_eV": 1.14}, {"charges": "0/-1", "above_valence_band_eV": 0.87, "below_conduction_band_eV": 0.76}, {"charges": "-1/-2", "above_valence_band_eV": 1.17, "below_conduction_band_eV": 0.46}]}, "structure": {"origin_choice": 2, "cell": {"a": 6.36, "b": 11.051, "c": 26.861}, "sites": [["Rb", "16g", 0.125, 0.125, 0.5502], ["Pd", "8a", 0.125, 0.125, 0.125], ["Pd", "16g", 0.125, 0.125, 0.3746], ["Se", "32h", 0.1217, 0.2914, 0.0637]], "relaxed_in": "r²SCAN+rVV10", "starting_structure": "a calculated one from the Materials Project"}, "ground_state": {"method": "r²SCAN+rVV10", "program": "our DFT code", "energy_above_hull_meV_per_atom": 0, "magnetic_order": "none"}, "notes_on_the_results": {"notes": ["VASP then ran HSE06 on five of the defect's structures and on the perfect cell, with the atoms held. Those are the states that were stable in r²SCAN or might become so, and the hybrid hasn't tested any other charge. The valence-band top is the perfect cell's highest level, moved by r²SCAN's step from its k-point to the true top, and the gap of 1.6 eV is HSE06's by our DFT code.", "As the Fermi level rises through the gap, the defect's charge goes from +2 to +1, then 0, then −1, then −2. (+2/+1) lies 0.06 eV above the valence-band top and 1.57 eV below the conduction-band bottom. (+1/0) lies 0.49 eV above the valence-band top and 1.14 eV below the conduction-band bottom. (0/−1) lies 0.87 eV above the valence-band top and 0.76 eV below the conduction-band bottom. (−1/−2) lies 1.17 eV above the valence-band top and 0.46 eV below the conduction-band bottom.", "Counting from the valence-band top, the study from r²SCAN+rVV10's energies, in the same gap, has (+1/0) at 0.31 eV; (0/−1) at 0.79 eV; (−1/−2) at 1.24 eV.", "At a charge of −2, its 4 nearest Se (at first 2.47 Å away) move about 0.2 Å outwards. At a charge of −1, with one unpaired electron and 59% of the atoms' spin on two Se, its 4 nearest Se (at first 2.47 Å away) move about 0.1 Å outwards. At a charge of 0, with two unpaired electrons and 75% of the atoms' spin on four Se, its 4 nearest Se (at first 2.47 Å away) move about 0.1 Å inwards. At a charge of +1, with one unpaired electron and 79% of the atoms' spin on two Se, its 4 nearest Se (at first 2.47 Å away) move by 0.1 to 0.5 Å inwards, and two Se have formed a bond of 2.56 Å. At a charge of +2, its 4 nearest Se (at first 2.47 Å away) move about 0.4 Å inwards, and 4 atoms have between them formed 2 Se–Se bonds of 2.51 Å.", "At a charge of 0 or above, the vacancy's holes can bond the anions around it in many ways. So further starting structures brought those anions together, or moved one towards the empty site. The most promising new structures, if any, were also relaxed in r²SCAN+rVV10, and count where it finds them clearly lower. A still lower one isn't ruled out. That near the valence-band top, and at so high a charge, (+2/+1) may not lie in the gap at all, given the error of the correction for the cell's size.", "In r²SCAN another spin lay about as low at a charge of 0. The hybrid wasn't run with that spin, so such a charge may be more stable than it seems here.", "The remaining notes are on the crystal's structure and ground state.", "At its size, the gap in r²SCAN+rVV10 is typically 20 to 40% too narrow, by our tests, and can be under half the real one."], "on_the_method": {"known_error": "This sort of defect wasn't checked systematically, but donors' levels deeper than 0.1 eV were 0.3 eV from measured ones on average, and anion vacancies' 0.5 eV."}}, "run_times": {"this_property": ["Our DFT code, r²SCAN single point, 2 runs (18 atoms): 17 s (20 k-points) and 32 s (96 k-points) on 4 vCPUs (AMD EPYC).", "Our DFT code, r²SCAN single point with band energies, 3 runs (18 atoms, 20 k-points): from 12 s (bands at 34 k-points) to 15 s (bands at 43 k-points) on 16 vCPUs (AMD EPYC), summing to 40 s.", "Our DFT code, HSE06 single point with band energies (18 atoms, 50 k-points, bands at 4 k-points): 5.9 min on 32 vCPUs (AMD EPYC).", "Our DFT code, r²SCAN single point with band energies (18 atoms, 75 k-points, bands at 4 k-points): 14 s on 4 vCPUs (AMD EPYC).", "Our DFT code, r²SCAN DFPT Γ-point phonons, permittivity and Born charges with their ground state (18 atoms, 75 k-points, further k-points of its own for the field's response): 2.0 min on 16 vCPUs (AMD EPYC).", "pydefect, finite-size charge corrections, 32 runs: 1 to 3 s each on 4 vCPUs, summing to 66 s.", "Its runs, timed or not, include those on the perfect crystal, and the semilocal search for the defect's structures."]}}